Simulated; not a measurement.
{"formula": "AgZnGa3", "space_group": "Cmcm", "property": "Bader charges", "method": {"name": "r²SCAN, with Bader's analysis of the density", "program": "our DFT code", "known_error": "In our tests on over 100 crystals, our DFT code's and VASP's mean charges of an element differed by 0.01 e in the median, and by about 0.3 e at most, in perchlorates, where our DFT code's match a calculation with all the electrons."}, "notes": ["A Bader charge is not an oxidation state: in a salt it's usually smaller, and in an alloy it also counts how the atoms share the space.", "Our own script averages the atoms' charges, and gives any maximum of the density on a bond between two like atoms of a non-metal or metalloid to those atoms.", "Electrons between the atoms, as in an electride, count as an atom's unless the density has a maximum there."], "structure": {"cell": {"a": 2.906, "b": 14.843, "c": 8.196}, "sites": [["Ag", "4a", 0, 0, 0], ["Zn", "4c", 0, 0.2506, 0.25], ["Ga", "4c", 0, 0.4255, 0.25], ["Ga", "8f", 0, 0.338, 0.5385]], "relaxed_in": "r²SCAN", "starting_structure": "a calculated one from the Alexandria database"}, "values": {"mean_charges_e": {"Ag": -0.22, "Zn": -0.04, "Ga": 0.09}, "mean_basin_volumes_Å3": {"Ag": 19.7, "Zn": 15.7, "Ga": 17.7}}, "ground_state": {"method": "r²SCAN", "program": "our DFT code", "energy_above_hull_meV_per_atom": 96, "magnetic_order": "none"}, "run_times": {"this_property": ["Our DFT code, r²SCAN single point with Bader charges (10 atoms, 540 k-points): 39 s on 4 vCPUs (AMD EPYC)."]}}